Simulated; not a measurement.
{"formula": "YOF", "space_group": "R-3m", "property": "a dopant's or impurity's charge states, levels and formation energy", "of": {"defect": "Ni on Y's site"}, "series": ["Guests on Y's site in YOF (R-3m)", "Ni on Y's site in different crystals"], "results": {"r²SCAN": {"method": {"name": "r²SCAN supercell at one k-point, searched from several starting structures in PBEsol, corrected for its size, and set against HSE06's band edges, with the energies of the states that are stable or nearly so from a larger supercell of 132 atoms", "program": "VASP 6.6.1 for the supercells and the alignment of the band edges, and our DFT code for the host's permittivities, gap in HSE06 and competing phases, with our own scripts for the search, the relaxations and the size correction", "known_error": "As it's run here, against 45 measured levels of 3d metals on a site (19 in Si or Ge), this method was 0.21 eV off on average, or 17% of the gap (101% at worst), and mostly too high, where guessing mid-gap is 24% off. Any that it didn't find in the gap (8) count as at its edge. That missed our pass mark, since it often mistook the change from one guest to another. As it's run here, 30 levels of 3d metals were 0.19 eV from measured ones on average, or 22% of their mean depth, and mostly too high. Any that it didn't find in the gap (1) count as at its edge. The tests of the method as it's run here weren't blind: the calculation, and our rules for which values count, were refined after results on those cases had been seen, though nothing was fitted to them. With earlier builds and no larger supercell, a blind test passed our mark on 28 levels of Ti to Cu, nearly all in tetrahedral semiconductors, whose depths were 0.18 eV from measured ones on average (21% of the mean depth), though both in gaps of over 3.5 eV were 0.8 eV too high. Formation energies were checked only for 8 interstitial 3d metals in Si, and were 0.43 eV (16%) from measured ones on average, and mostly too low.", "formation_energies": "They are VASP's, all lowered by 0.11 eV, which is our DFT code's difference from it on single points at a charge of −1, each with its own elements. That is because VASP's PAW files here are lighter. At a charge of +3 the shifted energy still lies about 0.15 eV above our DFT code's."}, "values": {"host_band_gap_in_HSE06_eV": 6.64, "stable_charges": [2, 0, -1, -2, -3], "further_charges_may_be_stable": true, "transition_levels": [{"charges": "+2/0", "above_valence_band_eV": 0.96, "below_conduction_band_eV": 5.68}, {"charges": "0/-1", "above_valence_band_eV": 2.37, "below_conduction_band_eV": 4.27}, {"charges": "-1/-2", "above_valence_band_eV": 4.5, "below_conduction_band_eV": 2.14}, {"charges": "-2/-3", "above_valence_band_eV": 6.22, "below_conduction_band_eV": 0.42}], "formation_energy_with_fermi_level_at_valence_band_top_eV": {"+2": 0.24, "+1": 1.27, "0": 2.16, "-1": 4.53, "-2": 9.04, "-3": 15.25}, "formation_energy_with_fermi_level_in_mid_gap_eV": 1.21, "growth_for_these_energies": {"favours_the_defect": "most", "chemical_potentials_from_elements_at_0_K_eV": {"Ni": -1.31, "Y": -8.27}, "in_equilibrium_with": ["O₂ gas at 1000 K and 1 bar", "solid NiO from the Materials Project", "solid Y₃O₂F₅ (structure by analogy)"]}, "unpaired_electrons": {"+2": 1, "0": 3, "-1": 2, "-2": 1, "-3": 0}, "capture_of_a_carrier": {"charge_before": 0, "captures": "electron", "zero_phonon_line_eV": 4.27, "relaxation_energy_eV": 1.27, "mean_phonon_energy_meV": 63, "huang_rhys_factor": 20.2, "classical_barrier_to_nonradiative_capture_eV": 1.76, "emission_peak_if_radiative_eV": 2.99, "emission_width_at_300_K_eV": 0.73}}, "bader_charges": {"method": "Bader's partition of r²SCAN's density in our DFT code, on VASP's structures and spins, in units of e. They are usually much smaller than formal charges.", "by_the_cell's_charge": {"+3": {"guest": 1.61, "atom_that_it_replaces": 2.29, "nearest_neighbours": [{"element": "O", "count": 3, "mean_charge": -0.91, "in_the_perfect_crystal": -1.44}, {"element": "F", "count": 2, "mean_charge": -0.8, "in_the_perfect_crystal": -0.85}]}, "+2": {"guest": 1.48, "atom_that_it_replaces": 2.29, "nearest_neighbours": [{"element": "O", "count": 3, "mean_charge": -1.01, "in_the_perfect_crystal": -1.44}, {"element": "F", "count": 1, "mean_charge": -0.77, "in_the_perfect_crystal": -0.85}]}, "0": {"guest": 1.49, "atom_that_it_replaces": 2.29, "nearest_neighbours": [{"element": "O", "count": 4, "mean_charge": -1.3, "in_the_perfect_crystal": -1.44}]}, "−1": {"guest": 1.28, "atom_that_it_replaces": 2.29, "nearest_neighbours": [{"element": "O", "count": 4, "mean_charge": -1.39, "in_the_perfect_crystal": -1.44}]}, "−2": {"guest": 0.7, "atom_that_it_replaces": 2.29, "nearest_neighbours": [{"element": "O", "count": 3, "mean_charge": -1.39, "in_the_perfect_crystal": -1.44}, {"element": "F", "count": 1, "mean_charge": -0.84, "in_the_perfect_crystal": -0.85}]}, "−3": {"guest": 0.16, "atom_that_it_replaces": 2.29, "nearest_neighbours": [{"element": "O", "count": 2, "mean_charge": -1.38, "in_the_perfect_crystal": -1.44}]}}}, "second_code": {"method": "Our DFT code repeated the stable states in r²SCAN as single points on VASP's structures and spins, with its own PAW files and its own energies of the elements. It then searched each for a lower electronic state, with the spin free and the atoms held. The structures, the band edges, any change in a larger supercell and any hydrogen-like estimate are taken from the first calculation, so those aren't checked.", "levels_above_valence_band": {"(+2/0)": {"VASP_eV": 0.96, "dft_eV": 0.99, "difference_as_percent_of_the_gap": 0.4}, "(0/−1)": {"VASP_eV": 2.37, "dft_eV": 2.41, "difference_as_percent_of_the_gap": 0.6}, "(−1/−2)": {"VASP_eV": 4.5, "dft_eV": 4.55, "difference_as_percent_of_the_gap": 0.6}, "(−2/−3)": {"VASP_eV": 6.22, "dft_eV": 6.23, "difference_as_percent_of_the_gap": 0.2}}, "formation_energy_from_the_elements_in_mid_gap": {"VASP_eV": 8.28, "dft_eV": 8.17, "difference_as_percent": -1.3}, "search_by_charge": {"+3": "It found no state more than 0.05 eV lower.", "+2": "It found no state more than 0.05 eV lower.", "0": "It found no state more than 0.05 eV lower.", "−1": "It found no state more than 0.05 eV lower.", "−2": "It found no state more than 0.05 eV lower.", "−3": "It found no state more than 0.05 eV lower."}}, "g0w0": {"method": "Our DFT code ran G₀W₀ from r²SCAN, without spin–orbit coupling, on the host's own cell, with a k-mesh of 8×8×4, and on the defect's closed shells, with the supercell's 66 sites and one k-point. A closed shell's quasiparticle gives the level with the atoms held, and our own code corrects that for the cell's size, taking its charge as a point. VASP's energy of the relaxation that follows is added where an electron leaves, and subtracted where one arrives. A level that takes several electrons at once is the mean of its steps. These levels weren't converged in the cell's size or checked against measurements, and a d or f level can depend strongly on the functional from which G₀W₀ starts.", "host's_gap_eV": 7.62, "levels": {"(−2/−3)": {"r²SCAN's_level_as_percent_of_HSE06's_gap": 94, "G₀W₀'s_level_above_its_valence_band_eV": 7.01, "as_percent_of_its_gap": 92, "steps": [{"from_charge": -3, "to_charge": -2, "G₀W₀'s_level_with_the_atoms_held_eV": 5.28, "r²SCAN's_relaxation_energy_eV": 1.75, "change_in_a_larger_supercell_eV": -0.03}]}}}}, "HSE06": {"method": {"name": "HSE06 supercell at one k-point, with the atoms relaxed from where r²SCAN left them after a search in PBEsol, and also from where the other hybrid did, and corrected for its size, with r²SCAN's changes of energy in a larger supercell of 132 atoms", "program": "Our DFT code, after the semilocal runs in VASP 6.6.1, with our own scripts for the search, the relaxations and the size correction", "known_error": "As it's run here, against 45 measured levels of 3d metals on a site (19 in Si or Ge), this method was 0.18 eV off on average, or 16% of the gap (101% at worst), where guessing mid-gap is 24% off. Any that it didn't find in the gap (7) count as at its edge. That missed our pass mark, since it often mistook the change from one guest to another. As it's run here, 30 levels of 3d metals were 0.18 eV from measured ones on average, or 21% of their mean depth. Any that it didn't find in the gap (5) count as at its edge. The tests of the method as it's run here weren't blind: the calculation, and our rules for which values count, were refined after results on those cases had been seen, though nothing was fitted to them."}, "values": {"host_band_gap_eV": 6.64, "stable_charges": [3, 2, 0, -1, -2], "further_charges_may_be_stable": true, "transition_levels": [{"charges": "+3/+2", "above_valence_band_eV": 0.47, "below_conduction_band_eV": 6.17}, {"charges": "+2/0", "above_valence_band_eV": 1.08, "below_conduction_band_eV": 5.56}, {"charges": "0/-1", "above_valence_band_eV": 2.01, "below_conduction_band_eV": 4.63}, {"charges": "-1/-2", "above_valence_band_eV": 4.69, "below_conduction_band_eV": 1.95}], "capture_of_a_carrier": {"charge_before": 0, "captures": "electron", "zero_phonon_line_eV": 4.63, "relaxation_energy_eV": 1.55, "mean_phonon_energy_meV": 67, "huang_rhys_factor": 23.0, "classical_barrier_to_nonradiative_capture_eV": 1.52, "emission_peak_if_radiative_eV": 3.07, "emission_width_at_300_K_eV": 0.82}}}, "DD-RSH-CAM": {"method": {"name": "DD-RSH-CAM supercell at one k-point, with the atoms relaxed from where r²SCAN left them after a search in PBEsol, and also from where the other hybrid did, and corrected for its size, with r²SCAN's changes of energy in a larger supercell of 132 atoms", "program": "Our DFT code, after the semilocal runs in VASP 6.6.1, with our own scripts for the search, the relaxations and the size correction", "known_error": "As it's run here, against 42 measured levels of 3d metals on a site (19 in Si or Ge), this method was 0.23 eV off on average, or 19% of the gap (89% at worst), where guessing mid-gap is 24% off. Any that it didn't find in the gap (7) count as at its edge. That missed our pass mark, since it often mistook the change from one guest to another. It gave no value for 3 more. As it's run here, 27 levels of 3d metals were 0.44 eV from measured ones on average, or 51% of their mean depth. We count that as a miss. Any that it didn't find in the gap (7) count as at its edge. It gave no value for 3 more, which may be the harder ones. The tests of the method as it's run here weren't blind: the calculation, and our rules for which values count, were refined after results on those cases had been seen, though nothing was fitted to them."}, "values": {"host_band_gap_eV": 8.52, "stable_charges": [2, 0, -1, -2, -3], "further_charges_may_be_stable": true, "transition_levels": [{"charges": "+2/0", "above_valence_band_eV": 2.64, "below_conduction_band_eV": 5.88}, {"charges": "0/-1", "above_valence_band_eV": 2.78, "below_conduction_band_eV": 5.75}, {"charges": "-1/-2", "above_valence_band_eV": 7.14, "below_conduction_band_eV": 1.38}, {"charges": "-2/-3", "above_valence_band_eV": 8.18, "below_conduction_band_eV": 0.34}], "capture_of_a_carrier": {"charge_before": 0, "captures": "electron", "zero_phonon_line_eV": 5.75, "relaxation_energy_eV": 1.88, "mean_phonon_energy_meV": 71, "huang_rhys_factor": 26.5, "emission_peak_if_radiative_eV": 3.87, "emission_width_at_300_K_eV": 0.92}}}}, "formation_energy_from_the_elements_in_mid_gap": {"about": "The guest comes from its element at 0 K, and any atom that it replaces returns to its own, so no compound limits their chemical potentials. The Fermi level is in the middle of HSE06's gap, and each method has its own lowest charge there. The elements have r²SCAN's structures and magnetic orders in each method, but for weak moments and moves worth under 0.05 eV, and any change that r²SCAN found in a larger supercell is added in each. Unless it's noted otherwise, the r²SCAN and rev-vdW-DF2 values are VASP's, shifted by our DFT code's difference from it on single points in r²SCAN. The HSE06 value comes from the same code and supercells as its levels, with no dispersion forces. The rev-vdW-DF2 value comes from single points in VASP on r²SCAN's structures and spins, at each charge within 0.5 eV of the lowest in r²SCAN. HSE06's and rev-vdW-DF2's formation energies haven't been checked against measurements. HSE06's value rests on elemental Ni and Y, and a hybrid is poorly suited to a magnetic metal.", "r²SCAN": {"program": "VASP, shifted towards our DFT code", "charge": -1, "energy_eV": 8.17}, "HSE06": {"program": "our DFT code", "charge": -1, "energy_eV": 7.2, "by_charge_with_fermi_level_at_valence_band_top_eV": {"+3": 5.88, "+2": 6.34, "0": 8.51, "−1": 10.52, "−2": 15.21}}, "rev-vdW-DF2": {"program": "VASP, shifted towards our DFT code", "charge": -1, "energy_eV": 8.64}, "agreement": {"on_the_sign": "they agree", "spread_eV": 1.44, "spread_as_percent_of_the_mean_size": 18}}, "explaining_quantities": {"about": "These are for the first supercell, and the charges that came out stable, except those whose energy is only an estimate. Each functional relaxes from the last one's structure, and stops once it's predicted to gain under 8 meV more (16 in r²SCAN, after its first step), so distances may be a few hundredths of an Å off its own minimum, or still the last one's. One k-point can split bonds that should be equal, by as much as 6% for a soft centre in a narrow gap, and so a splitting of that size doesn't show a real distortion. A guest's move off its site may be false too. Orbitals are Kohn–Sham ones at the supercell's one k-point, which misses the band edges, and count from that functional's own valence-band top with no correction for the cell's charge, so they aren't transition levels. The nearest atoms needn't all be bonded.", "host_band_edges_on_r²SCAN's_structure_with_the_mean_potentials_aligned": {"r²SCAN": {"valence_band_top_eV": 0.0, "conduction_band_bottom_eV": 5.5}, "HSE06": {"valence_band_top_eV": -0.74, "conduction_band_bottom_eV": 5.89}}, "host_static_permittivity_in_r²SCAN_principal_values": [11.8, 12.6, 12.6], "r²SCAN": {"moments_and_shares": "within VASP's atomic spheres", "nearest_atoms_of_the_replaced_atom_Å": {"O": [2.26, 2.26, 2.26, 2.27], "F": [2.42, 2.43, 2.43, 2.43]}, "by_charge": {"+3": {"is_settled": false, "nearest_atoms_Å": {"O": [1.93, 2.51], "F": [1.96, 2.05, 2.81, 2.83]}, "guest_off_its_site_Å": 0.63, "largest_move_of_a_host_atom_Å": 1.26, "the_cell's_moment_μB": 4, "moment_on_the_guest_μB": 1.98, "highest_filled_orbital": {"eV": -0.01, "percent_on_the_guest": 1}, "lowest_empty_orbital": {"eV": 0.69, "percent_on_the_guest": 14}}, "+2": {"nearest_atoms_Å": {"O": [1.81, 2.51], "F": [1.9, 2.58, 2.91, 2.93]}, "guest_off_its_site_Å": 0.66, "largest_move_of_a_host_atom_Å": 1.54, "the_cell's_moment_μB": 1, "moment_on_the_guest_μB": 0.89, "highest_filled_orbital": {"eV": 0.23, "percent_on_the_guest": 26}, "lowest_empty_orbital": {"eV": 1.49, "percent_on_the_guest": 53}}, "0": {"nearest_atoms_Å": {"O": [1.89, 1.89, 1.9, 1.96], "F": [2.96, 2.96, 2.98, 3.07]}, "guest_off_its_site_Å": 0.55, "largest_move_of_a_host_atom_Å": 0.32, "the_cell's_moment_μB": 3, "moment_on_the_guest_μB": 1.92, "highest_filled_orbital": {"eV": 0.26, "percent_on_the_guest": 49}, "lowest_empty_orbital": {"percent_on_the_guest": 67}}, "-1": {"nearest_atoms_Å": {"O": [2.04, 2.05, 2.05], "F": [2.88, 2.93, 2.97, 3.04]}, "guest_off_its_site_Å": 0.51, "largest_move_of_a_host_atom_Å": 0.28, "the_cell's_moment_μB": 2, "moment_on_the_guest_μB": 1.68, "highest_filled_orbital": {"eV": 1.43, "percent_on_the_guest": 70}, "lowest_empty_orbital": {"eV": 3.6, "percent_on_the_guest": 86}}, "-2": {"nearest_atoms_Å": {"O": [1.95, 1.96, 2.01], "F": [2.19], "Y": [2.92, 2.92, 3.08, 3.08]}, "guest_off_its_site_Å": 1.11, "largest_move_of_a_host_atom_Å": 0.22, "the_cell's_moment_μB": 1, "moment_on_the_guest_μB": 0.96, "highest_filled_orbital": {"eV": 3.06, "percent_on_the_guest": 90}, "lowest_empty_orbital": {"eV": 5.55, "percent_on_the_guest": 67}}, "-3": {"nearest_atoms_Å": {"O": [1.87, 1.87, 2.44], "F": [2.65], "Y": [2.81, 2.83, 2.9, 2.9]}, "guest_off_its_site_Å": 1.28, "largest_move_of_a_host_atom_Å": 0.66, "the_cell's_moment_μB": 0, "highest_filled_orbital": {"eV": 3.98, "percent_on_the_guest": 88}, "lowest_empty_orbital": {"eV": 5.64, "percent_on_the_guest": 12}}}}, "HSE06": {"moments_and_shares": "Hirshfeld's and Voronoi's, in our DFT code", "nearest_atoms_of_the_replaced_atom_Å": {"O": [2.26, 2.26, 2.26, 2.26], "F": [2.43, 2.43, 2.43, 2.43]}, "by_charge": {"+3": {"nearest_atoms_Å": {"O": [2.02, 2.58], "F": [1.93, 2.01, 2.86, 2.89]}, "guest_off_its_site_Å": 0.71, "largest_move_of_a_host_atom_Å": 1.25, "the_cell's_moment_μB": 4, "moment_on_the_guest_μB": 2.12, "highest_filled_orbital": {"eV": -0.04, "percent_on_the_guest": 0}, "lowest_empty_orbital": {"eV": 2.48, "percent_on_the_guest": 7}}, "+2": {"nearest_atoms_Å": {"O": [2.0, 2.0, 2.0, 2.55], "F": [2.0, 2.23, 2.77, 2.83]}, "guest_off_its_site_Å": 0.61, "largest_move_of_a_host_atom_Å": 1.33, "the_cell's_moment_μB": 3, "moment_on_the_guest_μB": 1.79, "highest_filled_orbital": {"eV": 0.15, "percent_on_the_guest": 32}, "lowest_empty_orbital": {"eV": 2.5, "percent_on_the_guest": 3}}, "0": {"nearest_atoms_Å": {"O": [1.87, 1.87, 1.87, 1.93], "F": [2.99, 3.01, 3.02, 3.13]}, "guest_off_its_site_Å": 0.58, "largest_move_of_a_host_atom_Å": 0.33, "the_cell's_moment_μB": 3, "moment_on_the_guest_μB": 2.09, "highest_filled_orbital": {"eV": -0.04, "percent_on_the_guest": 13}, "lowest_empty_orbital": {"eV": 3.46, "percent_on_the_guest": 65}}, "-1": {"nearest_atoms_Å": {"O": [1.98, 2.05, 2.06, 2.06], "F": [2.87, 2.93, 2.97, 3.05]}, "guest_off_its_site_Å": 0.5, "largest_move_of_a_host_atom_Å": 0.28, "the_cell's_moment_μB": 2, "moment_on_the_guest_μB": 1.76, "highest_filled_orbital": {"eV": 0.75, "percent_on_the_guest": 46}, "lowest_empty_orbital": {"eV": 5.51, "percent_on_the_guest": 78}}, "-2": {"nearest_atoms_Å": {"O": [2.03], "F": [2.21], "Y": [2.93, 2.93, 3.11, 3.11]}, "guest_off_its_site_Å": 1.06, "largest_move_of_a_host_atom_Å": 0.24, "the_cell's_moment_μB": 1, "moment_on_the_guest_μB": 0.96, "highest_filled_orbital": {"eV": 2.87, "percent_on_the_guest": 86}, "lowest_empty_orbital": {"eV": 6.79, "percent_on_the_guest": 4}}}}, "DD-RSH-CAM": {"moments_and_shares": "Hirshfeld's and Voronoi's, in our DFT code", "nearest_atoms_of_the_replaced_atom_Å": {"O": [2.26, 2.26, 2.26, 2.26], "F": [2.43, 2.43, 2.43, 2.43]}, "by_charge": {"+3": {"is_settled": false, "nearest_atoms_Å": {"O": [2.02, 2.55], "F": [1.87, 1.98, 2.9, 2.92]}, "guest_off_its_site_Å": 0.7, "largest_move_of_a_host_atom_Å": 1.26, "the_cell's_moment_μB": 4, "moment_on_the_guest_μB": 2.42, "highest_filled_orbital": {"eV": -0.03, "percent_on_the_guest": 0}, "lowest_empty_orbital": {"eV": 5.06, "percent_on_the_guest": 9}}, "+2": {"nearest_atoms_Å": {"F": [2.21, 2.78, 2.84], "O": [2.02, 2.02, 2.04, 2.58]}, "guest_off_its_site_Å": 0.63, "largest_move_of_a_host_atom_Å": 1.33, "the_cell's_moment_μB": 3, "moment_on_the_guest_μB": 1.87, "highest_filled_orbital": {"eV": -0.01, "percent_on_the_guest": 1}, "lowest_empty_orbital": {"eV": 5.14, "percent_on_the_guest": 1}}, "0": {"nearest_atoms_Å": {"O": [1.86, 1.86, 1.86, 1.87], "F": [3.07, 3.09, 3.1], "Y": [3.16]}, "guest_off_its_site_Å": 0.66, "largest_move_of_a_host_atom_Å": 0.34, "the_cell's_moment_μB": 3, "moment_on_the_guest_μB": 2.4, "highest_filled_orbital": {"eV": -0.05, "percent_on_the_guest": 0}, "lowest_empty_orbital": {"eV": 6.63, "percent_on_the_guest": 70}}, "-1": {"nearest_atoms_Å": {"O": [2.0, 2.06, 2.07, 2.08], "F": [2.88, 2.94, 2.97, 3.06]}, "guest_off_its_site_Å": 0.48, "largest_move_of_a_host_atom_Å": 0.29, "the_cell's_moment_μB": 2, "moment_on_the_guest_μB": 1.88, "highest_filled_orbital": {"eV": 0.18, "percent_on_the_guest": 17}, "lowest_empty_orbital": {"eV": 8.61, "percent_on_the_guest": 4}}, "-2": {"nearest_atoms_Å": {"O": [2.0, 2.03], "F": [2.19], "Y": [2.96, 2.96, 3.12, 3.12]}, "guest_off_its_site_Å": 1.02, "largest_move_of_a_host_atom_Å": 0.26, "the_cell's_moment_μB": 1, "moment_on_the_guest_μB": 1.19, "highest_filled_orbital": {"eV": 4.25, "percent_on_the_guest": 74}, "lowest_empty_orbital": {"eV": 8.68, "percent_on_the_guest": 4}}, "-3": {"nearest_atoms_Å": {"O": [2.01, 2.01, 2.26], "F": [2.47], "Y": [2.84, 2.85, 3.0, 3.0]}, "guest_off_its_site_Å": 1.15, "largest_move_of_a_host_atom_Å": 0.41, "the_cell's_moment_μB": 0, "moment_on_the_guest_μB": 0.75, "highest_filled_orbital": {"eV": 5.56, "percent_on_the_guest": 31}, "lowest_empty_orbital": {"eV": 8.5, "percent_on_the_guest": 12}}}}}, "structure": {"host": {"relaxed_in": "r²SCAN", "relaxed_by": "our DFT code", "cell": {"a": 3.796, "c": 18.899}, "sites": [["Y", "6c", 0, 0, 0.2415], ["O", "6c", 0, 0, 0.1213], ["F", "6c", 0, 0, 0.3695]], "starting_structure": "a measured one from the Crystallography Open Database"}, "defect_in_r²SCAN": {"supercell_vectors_Å": [[7.592, -6.575, 0.0], [-7.592, -2.192, 6.3], [-1.898, -7.671, -6.3]], "the_16_nearest_atoms_from_the_guest_by_charge_Å": {"+3, not settled": [["O", -0.32, -1.65, -0.75], ["O", 1.26, 1.12, -0.73], ["O", -1.35, 0.8, -1.12], ["F", -0.46, 0.3, 1.88], ["F", 1.58, -0.92, 0.94], ["O", -0.79, 0.5, -2.33], ["F", -2.56, -0.82, 0.81], ["F", -0.57, 2.66, 0.8], ["Y", 1.5, -3.03, -0.22], ["Y", 3.37, 0.31, -0.21], ["Y", 1.44, -0.76, 3.25], ["Y", -0.5, -2.0, -3.11], ["Y", 1.48, 1.45, -3.1], ["Y", 1.34, 3.59, -0.21], ["Y", -2.46, -2.97, -0.19], ["O", 3.34, -1.84, -0.79]], "+2": [["O", -1.24, 0.71, -1.11], ["O", -0.45, -1.7, -0.51], ["O", 1.23, 1.26, -0.49], ["F", 1.34, -0.77, 1.11], ["O", -0.62, 0.38, -2.4], ["F", -0.54, 0.36, 2.49], ["F", -2.59, -0.77, 1.09], ["F", -0.66, 2.64, 1.07], ["Y", 1.42, -3.0, 0.02], ["Y", 3.32, 0.36, 0.03], ["Y", 1.4, 1.48, -2.84], ["Y", -0.57, -1.94, -2.86], ["O", 3.25, -1.8, -0.5], ["Y", 1.27, 3.59, 0.06], ["Y", 1.35, -0.72, 3.51], ["Y", -2.47, -2.92, 0.06]], "0": [["O", -1.64, 0.94, 0.0], ["O", 1.64, 0.94, -0.01], ["O", -0.01, -1.9, -0.02], ["O", -0.01, 0.01, -1.96], ["F", 2.09, -1.21, 1.71], ["F", 0.0, 2.42, 1.71], ["F", -2.1, -1.23, 1.71], ["F", -0.01, 0.02, 3.07], ["Y", -0.01, -2.2, -2.34], ["Y", 1.91, 1.1, -2.35], ["Y", -1.92, 1.09, -2.35], ["Y", 1.83, 3.25, 0.57], ["Y", -1.85, 3.25, 0.57], ["Y", -3.75, -0.03, 0.57], ["Y", 1.92, -3.23, 0.57], ["Y", 3.76, -0.04, 0.56]], "-1": [["O", 0.0, 0.01, -1.99], ["O", 0.03, -2.03, -0.07], ["O", 1.81, 0.96, -0.06], ["O", -1.79, 1.0, -0.06], ["F", 0.01, 2.35, 1.65], ["F", -2.07, -1.23, 1.66], ["F", 2.12, -1.24, 1.68], ["F", 0.01, -0.01, 3.04], ["Y", -1.91, 1.07, -2.35], ["Y", 1.93, 1.07, -2.34], ["Y", 0.01, -2.21, -2.34], ["Y", 1.86, 3.2, 0.53], ["Y", -1.86, 3.21, 0.51], ["Y", -3.73, -0.02, 0.52], ["Y", -1.87, -3.24, 0.5], ["Y", 1.9, -3.23, 0.51]], "-2": [["O", -0.79, -1.79, 0.04], ["O", 1.16, 1.58, 0.05], ["O", -0.79, 0.46, -1.79], ["F", 1.16, -0.68, 1.73], ["Y", -0.78, -1.73, -2.21], ["Y", 1.11, 1.55, -2.21], ["Y", 1.12, -2.81, 0.61], ["Y", 2.99, 0.45, 0.6], ["O", -2.89, 1.66, 0.02], ["F", -0.8, 0.49, 3.2], ["F", -2.88, -0.73, 1.75], ["F", -0.8, 2.86, 1.76], ["O", 1.14, -2.85, -1.66], ["O", 3.04, -1.74, 0.05], ["O", 3.04, 0.46, -1.69], ["F", 1.14, -0.67, -3.29]], "-3": [["O", 0.96, 1.6, 0.12], ["O", -0.93, -1.62, 0.07], ["O", -1.03, 0.6, -2.13], ["F", 1.44, -0.87, 2.04], ["Y", 0.93, 1.57, -2.14], ["Y", -0.9, -1.59, -2.16], ["Y", 0.98, -2.65, 0.64], ["Y", 2.79, 0.46, 0.65], ["O", 1.0, -2.78, -1.63], ["O", 2.92, 0.54, -1.65], ["F", -0.91, 0.54, 3.24], ["O", 2.95, -1.71, 0.04], ["O", -3.0, 1.71, 0.06], ["F", 1.05, -0.63, -3.28], ["F", -0.95, 2.92, 1.83], ["F", -3.03, -0.66, 1.81]]}}}, "notes": {"on all the methods": ["Charges from +3 to −3 were calculated, in a supercell of 66 atoms whose images lie 10.0 Å apart. There, at one mean-value k-point, away from Γ, VASP relaxed 150 defect structures with PBEsol, and then, with r²SCAN, the best at each charge that the defect held. A relaxation stops, often at its first step in the second functional, once it is predicted to gain under 4 meV more in the first or 8 meV in the second (16 after its first step), and that gain is counted. One that runs out of steps may have up to 50 meV left. The size correction (after Kumagai and Oba) uses a static permittivity of 11.8 to 12.6 by axis. Of the structures in PBEsol, 68 began from random distortions, at charges of +3, +2, +1, 0, −1, −2 and −3, and three of these came to no usable end. Where PBEsol left other forms near the best there, the lowest few were relaxed in r²SCAN too. Next, 18 in PBEsol began from the best structure of a nearby charge. Last, at +3 and +2, eleven in PBEsol began with two of the host's O atoms joined, which led to a lower state at a charge of +3. That stage, with its finds carried to nearby charges, lowered the first supercell's own state by 0.43 eV at +3. Since the first supercell's size can decide between close structures, three more of them, at charges of 0 and −1, were relaxed in r²SCAN in a larger one too. No clearly lower state came of that.", "Only the nearest neighbours are listed, so longer bonds may be left out.", "Every value leaves out spin–orbit coupling, which in r²SCAN hardly changes the host's gap.", "The host was relaxed with its symmetry kept. On a coarser k-mesh that both codes took, VASP's gap with the supercell's PAW files differs from our DFT code's in HSE06 by −0.002 eV (+0.0%), and in DD-RSH-CAM by +0.013 eV (+0.2%).", "DD-RSH-CAM's share of exact exchange comes from the electronic permittivity in r²SCAN, and wasn't made self-consistent. Fitted to the screening in the random-phase approximation on r²SCAN's bands, its inverse range is 1.47 Å⁻¹.", "The search can still miss a lower structure. In 91 settled defects of a random sample, twelve further random starting structures at each charge that they held lowered the least energy at some Fermi level by over 0.1 eV in 11, in r²SCAN's first supercell. The median of those falls was 0.4 eV (17% of the gap), and the largest 1.9 eV. Counting unstable charges too, 27 of 424 states fell by over 0.1 eV. This record's values include no such further random structures.", "At a charge of +3, the search's last stage replaced its earlier state, for a gain of under 0.5 eV. That earlier state could still be the lower in a larger supercell or a hybrid.", "To scale any error here, 0.1 eV is 1.5% of this crystal's gap in HSE06. The tests and other runs of ours that the methods' notes cite mostly used earlier builds of the programs."], "on r²SCAN": ["Aligned by the mean electrostatic potential, HSE06's valence-band top lies 0.74 eV below r²SCAN's, and its conduction-band bottom 0.39 eV above r²SCAN's, whose gap is 5.50 eV with the supercell's settings. Unless it is said below, a deep level stays put while those edges move, so its depth changes by that edge's shift.", "With r²SCAN, VASP also relaxed the states that are stable or nearly so in a larger supercell, of 132 atoms whose images lie 12.8 Å apart, and corrected them likewise. That changed their energies by +0.27 eV at +3, +0.11 eV at +2, +0.15 eV at +1, +0.06 eV at 0, +0.02 eV at −1, +0.04 eV at −2 and +0.02 eV at −3. The results include those changes, while the structures and the relaxation that follows a capture are the first cell's. Any other charge takes the change of the nearest one that was repeated. Counting from the valence-band top, the first cell alone gave (+3/+2) at 0.50 eV; (+2/0) at 0.99 eV; (0/−1) at 2.41 eV; (−1/−2) at 4.48 eV; (−2/−3) at 6.24 eV. Not all of that is settled. A still larger cell might move (+3/+2) by up to as much again, either way.", "The level (+2/0) takes more than one electron at once, but there the charge +1 lies 0.07 eV higher, so near that a negative U isn't shown.", "At a charge of −2, with one unpaired electron and 87% of the atoms' spin on one Ni, it has 3 O at 1.95 to 2.01 Å and 1 F at 2.19 Å, where Y had 4 O at 2.26 Å and 4 F at 2.43 Å (of which 1 O is now 3.33 Å away and 3 F are now 3.34 to 3.45 Å away), and lies 1.1 Å off the site. At a charge of 0, with three unpaired electrons and 67% of the atoms' spin on one Ni, it has 4 O at 1.89 to 1.96 Å, where Y had 4 O at 2.26 Å and 4 F at 2.43 Å (of which 4 F are now 2.96 to 3.07 Å away), and lies 0.6 Å off the site. At a charge of −3, it has 3 O at 1.87 to 2.44 Å, where Y had 4 O at 2.26 Å and 4 F at 2.43 Å (of which 1 O is now 3.46 Å away and 4 F are now 2.65 to 3.59 Å away), and lies 1.3 Å off the site. At a charge of +2, with one unpaired electron and 84% of the atoms' spin on one Ni, it has 3 O at 1.82 Å and 2 F at 1.90 to 2.58 Å, where Y had 4 O at 2.26 Å and 4 F at 2.43 Å (of which 1 O is now 2.51 Å away and 2 F are now 2.92 Å away), and lies 0.7 Å off the site, and one O atom has moved 1.5 Å off its site, and two O have formed a bond of 1.48 Å.", "At a charge of 0 the defect can capture an electron from the conduction-band bottom, which frees 4.27 eV. The atoms then move, by 1.9 amu^½ Å in mass-weighted distance, and give 1.27 eV to phonons, so the emission peaks at 2.99 eV. Of that relaxation, 0.47 eV is the correction for the cell's size, mostly for the ions' polarisation beyond it. The motion and its forces are only those within the cell. By the forces that set off that motion, the phonons' mean energy is 63 meV, and so the Huang–Rhys factor is 20. That makes the band 0.67 eV wide at half its height in the cold, and 0.73 eV at 300 K. The two states' parabolas cross 1.8 eV up, which is the classical barrier to capture without light. Any error in HSE06's gap passes into these energies. Stiff modes rule the phonons' mean energy, so the Huang–Rhys factor is a lower bound. This isn't the light of a transition within Ni's own d or f shells, which wasn't calculated. The electron is taken from its band's edge, though by this method it first traps itself in this crystal, by perhaps 0.66 eV, which would lower the zero-phonon line by as much. In our tests of an earlier version of this method in GaN, emission peaks were 0.15 to 0.9 eV too low, or 4 to 26% of its gap.", "Where Ni has a partly filled d or f shell, its levels are less sure, since r²SCAN misplaces such a shell. The search stops at a charge of +3, though the defect may have more electrons to lose. So a level may be missing, and the formation energy too high where the Fermi level is low.", "At a charge of +3, some of the holes are in a bond between the host's own O atoms. In r²SCAN the lowest such bond that we found in the perfect crystal, calculated likewise, has its own level (+2/0) 0.69 eV above the valence-band top. The defect's state in r²SCAN lies about as low as it would with such holes in such bonds far away, so that method counts no charge from +3 up. Whether a charge more positive than +2 is stable isn't known, since that turns on an energy that this method can't give.", "These numbers aren't settled, and are only for information. With the Fermi level at the valence-band top, the formation energy came out at −0.10 eV at a charge of +3. Counted from the valence-band top, the runs put the level (+3/+2) at 0.34 eV.", "F₂ and O₂ are taken as no richer than at 1000 K and 1 bar, and all else is at 0 K. With the Fermi level less than 2.12 eV below the conduction-band bottom its energy is below zero, so it would form until it had pushed the Fermi level back.", "The size correction reaches 1.6 eV in the first supercell, so the energy at a charge of −3 is less sure. By this method, the last hole at a charge of +2 is bound hardly more deeply, if at all, than one that traps itself in the perfect crystal, which gains 0.97 eV with its self-interaction avoided. So it may belong or pass to the host, and that charge may not be stable. By this method, the last electron at a charge of −3 is bound hardly more deeply, if at all, than one that traps itself in the perfect crystal, which gains perhaps 0.66 eV with its self-interaction avoided. So it may belong or pass to the host, and that charge may not be stable. HSE06 often makes so wide a gap too narrow, by a few tenths of an eV or, in the widest, by over 2 eV, so levels may lie further from one edge or both than is given, and one just inside the true gap may be missed. The edges' error also passes into the formation energies of charged states, and of those with a shallow or localised carrier.", "At a charge of +2, some of the holes are in a bond between the host's own O atoms. In r²SCAN the lowest such bond that we found in the perfect crystal, calculated likewise, has its own level (+2/0) 0.69 eV above the valence-band top. To move two of the defect's holes into one far away would cost 0.53 eV at +2.", "The chemical potentials rest on energies at 0 K in r²SCAN, by our DFT code, of the elements, the host and any competing phases, each relaxed within its symmetry and searched for lower magnetic states in small cells. Those phases were picked from lists of known and predicted crystals by earlier calculations and learned potentials' estimates, so one may have been missed. Unmeasured cells that seem to be only the host with a little of the guest weren't counted.", "The potentials depend on a compound of which our lists have no measured structure. If it isn't really so stable, the defect would usually cost less."], "on HSE06": ["Our DFT code then relaxed the perfect cell and 14 of the defect's structures in HSE06, on the same lattice. The perfect cell's atoms moved by up to 0.01 Å, which gained 0.02 eV, and the defect's structures were given the same moves beforehand. The valence-band top and the gap of 6.64 eV are HSE06's by our DFT code for the crystal's own cell, whose atoms were relaxed likewise, but on a k-mesh and with its symmetry kept. That hardly changed the gap.", "At each structure's end our DFT code searched for a lower electronic state, with the net spin free. The atoms were held in that search, so it can miss a state that is lower only once they have moved. For the states that count it found none more than 0.03 eV lower.", "At a charge of +2 the defect was also relaxed from the structure and spin that it has in DD-RSH-CAM, which gave the state that counts, whose gain on relaxing is from there. At a charge of −3 the defect was also relaxed from the structure and spin that it has in DD-RSH-CAM, which gave no clearly lower state that it holds tightly.", "With r²SCAN, VASP also relaxed the states that are stable or nearly so in a larger supercell, of 132 atoms whose images lie 12.8 Å apart, and corrected them likewise. That changed their energies by +0.27 eV at +3, +0.11 eV at +2, +0.15 eV at +1, +0.06 eV at 0, +0.02 eV at −1, +0.04 eV at −2 and +0.02 eV at −3. HSE06 wasn't run in that cell, and its energies at those charges are given the same changes. A still larger cell might move a level by up to as much again, either way. Any other charge takes the change of the nearest one that was repeated.", "As the Fermi level rises through the gap, the defect's charge goes from +3 to +2, then 0, then −1, then −2. (+3/+2) lies 0.47 eV above the valence-band top and 6.17 eV below the conduction-band bottom. (+2/0) lies 1.08 eV above the valence-band top and 5.56 eV below the conduction-band bottom. It takes more than one electron at once (negative U), and there the charge +1 lies 0.52 eV higher. (0/−1) lies 2.01 eV above the valence-band top and 4.63 eV below the conduction-band bottom. (−1/−2) lies 4.69 eV above the valence-band top and 1.95 eV below the conduction-band bottom.", "Counting from the valence-band top, the study from r²SCAN's energies, in the same gap, has (+3/+2) at 0.34 eV; (+2/0) at 0.96 eV; (0/−1) at 2.37 eV; (−1/−2) at 4.50 eV; (−2/−3) at 6.22 eV. Not all of that study's levels are settled.", "At a charge of −1, with two unpaired electrons and 88% of the atoms' spin on one Ni, it has 4 O at 1.98 to 2.06 Å, where Y had 4 O at 2.26 Å and 4 F at 2.43 Å (of which 4 F are now 2.87 to 3.05 Å away), and lies 0.5 Å off the site. At a charge of 0, with three unpaired electrons and 70% of the atoms' spin on one Ni, it has 4 O at 1.87 to 1.93 Å, where Y had 4 O at 2.26 Å and 4 F at 2.43 Å (of which 4 F are now 2.99 to 3.13 Å away), and lies 0.6 Å off the site. At a charge of +2, with three unpaired electrons and 60% of the atoms' spin on one Ni, it has 3 O at 2.00 Å and 2 F at 2.00 to 2.23 Å, where Y had 4 O at 2.26 Å and 4 F at 2.43 Å (of which 1 O is now 2.55 Å away and 2 F are now 2.77 to 2.83 Å away), and lies 0.6 Å off the site, and one O atom has moved 1.3 Å towards the defect's site, and two O have formed a bond of 1.30 Å.", "At a charge of −3 it can rearrange, but the best such structure that was found misses being stable by 0.00 eV where it comes nearest: it has 2 O at 1.88 Å, where Y had 4 O at 2.26 Å and 4 F at 2.43 Å (of which 2 O are now 2.46 to 3.46 Å away and 4 F are now 2.64 to 3.56 Å away), and lies 1.2 Å off the site.", "The defect's own relaxation in HSE06 gained 0.15 eV at +3, 0.04 eV at +2, 0.21 eV at +1, 0.03 eV at 0, 0.01 eV at −1, 0.03 eV at −2 and 0.02 eV at −3.", "At a charge of 0 the defect can capture an electron from the conduction-band bottom, which frees 4.63 eV. The atoms then move, by 2.2 amu^½ Å in mass-weighted distance, and give 1.55 eV to phonons, so the emission peaks at 3.07 eV. Of that relaxation, 0.49 eV is the correction for the cell's size, mostly for the ions' polarisation beyond it. The motion and its forces are only those within the cell. By the forces that set off that motion, the phonons' mean energy is 67 meV, and so the Huang–Rhys factor is 23. That makes the band 0.76 eV wide at half its height in the cold, and 0.82 eV at 300 K. The two states' parabolas cross 1.5 eV up, which is the classical barrier to capture without light. Any error in HSE06's gap passes into these energies. Stiff modes rule the phonons' mean energy, so the Huang–Rhys factor is a lower bound. This isn't the light of a transition within Ni's own d or f shells, which wasn't calculated. This hybrid's light, as it's calculated here, wasn't checked against measurement.", "Where Ni has a partly filled d or f shell, its levels are less sure, since its starting structures and spins come from semilocal functionals, and a hybrid too can misplace such a shell. The search stops at a charge of +3, though the defect may have more electrons to lose. So a level may be missing where the Fermi level is low.", "In the study in r²SCAN, the last hole at a charge of +3 and +2 is bound hardly more deeply, if at all, than one that traps itself in the perfect crystal, which gains 0.97 eV with its self-interaction avoided. So it may belong or pass to the host, and those charges may not be stable. HSE06 often makes so wide a gap too narrow, by a few tenths of an eV or, in the widest, by over 2 eV, so levels may lie further from one edge or both than is given, and one just inside the true gap may be missed.", "The search can miss holes that are trapped on separate anions, and the hybrid was given a further start for them only where its notes say so, on one choice of atoms. So a state with several holes may lie lower than any here, by some tenths of an eV or more, which would move or add levels on the valence band's side.", "At a charge of +3 or +2, some of the holes are in a bond between the host's own O atoms. In HSE06 the lowest such bond that we found in the perfect crystal, calculated likewise, has its own level (+2/0) 0.91 eV above the valence-band top. To move two of the defect's holes into one far away would cost 0.25 eV at +3 and 0.34 eV at +2."], "on DD-RSH-CAM": ["Our DFT code then relaxed the perfect cell and 14 of the defect's structures in DD-RSH-CAM, on the same lattice. The perfect cell's atoms moved by up to 0.01 Å, which gained 0.02 eV, and the defect's structures were given the same moves beforehand. The valence-band top and the gap of 8.52 eV are DD-RSH-CAM's by our DFT code for the crystal's own cell, whose atoms were relaxed likewise, but on a k-mesh and with its symmetry kept. That hardly changed the gap. DD-RSH-CAM's share of exact exchange falls from 100% at short range to 31% at long range, which is the inverse of the crystal's electronic permittivity, and is half way between at 0.3 Å.", "At a charge of +3, some of the holes are in a bond between the host's own O atoms. In DD-RSH-CAM the lowest such bond that we found in the perfect crystal, calculated likewise, has its own level (+2/0) 2.20 eV above the valence-band top. The defect's state in DD-RSH-CAM lies only 0.11 eV lower than it would with such holes in such bonds far away, so that method counts no charge from +3 up. Whether a charge more positive than +2 is stable isn't known.", "At each structure's end our DFT code searched for a lower electronic state, with the net spin free. The atoms were held in that search, so it can miss a state that is lower only once they have moved. At a charge of +2 the state that counts is that search's, with three unpaired electrons, and lies 0.03 eV below the state with one unpaired electron from which the search began, which is part of its gain on relaxing. At a charge of −3 the state that counts is that search's, with opposed moments and no net spin, and lies 0.79 eV below the state with no net spin from which the search began, which is part of its gain on relaxing.", "At a charge of +2 the defect was also relaxed from the structure and spin that it has in HSE06, which gave no clearly lower state that it holds tightly. At a charge of −3 the defect was also relaxed from the structure and spin that it has in HSE06, which gave no clearly lower state that it holds tightly.", "With r²SCAN, VASP also relaxed the states that are stable or nearly so in a larger supercell, of 132 atoms whose images lie 12.8 Å apart, and corrected them likewise. That changed their energies by +0.27 eV at +3, +0.11 eV at +2, +0.15 eV at +1, +0.06 eV at 0, +0.02 eV at −1, +0.04 eV at −2 and +0.02 eV at −3. DD-RSH-CAM wasn't run in that cell, and its energies at those charges are given the same changes. A still larger cell might move a level by up to as much again, either way. Any other charge takes the change of the nearest one that was repeated.", "As the Fermi level rises through the gap, the defect's charge seems to go from +3 to +2, then 0, then −1, then −2, then −3. (+3/+2) isn't settled, and came out 1.23 eV above the valence-band top and 7.30 eV below the conduction-band bottom. (+2/0) lies 2.64 eV above the valence-band top and 5.88 eV below the conduction-band bottom. It takes more than one electron at once (negative U), and there the charge +1 lies 0.64 eV higher. (0/−1) lies 2.78 eV above the valence-band top and 5.75 eV below the conduction-band bottom. (−1/−2) lies 7.14 eV above the valence-band top and 1.38 eV below the conduction-band bottom. (−2/−3) lies 8.18 eV above the valence-band top and 0.34 eV below the conduction-band bottom.", "Counting from the valence-band top, the study from r²SCAN's energies, in HSE06's gap of 6.6 eV, has (+3/+2) at 0.34 eV; (+2/0) at 0.96 eV; (0/−1) at 2.37 eV; (−1/−2) at 4.50 eV; (−2/−3) at 6.22 eV. That puts (+3/+2) 6.30 eV, (+2/0) 5.68 eV, (0/−1) 4.27 eV, (−1/−2) 2.14 eV and (−2/−3) 0.42 eV below HSE06's conduction-band bottom. Not all of that study's levels are settled.", "At a charge of −1, with two unpaired electrons and 94% of the atoms' spin on one Ni, it has 4 O at 2.00 to 2.08 Å, where Y had 4 O at 2.26 Å and 4 F at 2.43 Å (of which 4 F are now 2.88 to 3.06 Å away), and lies 0.5 Å off the site. At a charge of 0, with three unpaired electrons and 80% of the atoms' spin on one Ni, it has 4 O at 1.86 Å, where Y had 4 O at 2.26 Å and 4 F at 2.43 Å (of which 4 F are now 3.07 to 3.26 Å away), and lies 0.7 Å off the site. At a charge of −3, it has 3 O at 2.01 to 2.26 Å and 1 F at 2.47 Å, where Y had 4 O at 2.26 Å and 4 F at 2.43 Å (of which 1 O is now 3.38 Å away and 3 F are now 3.38 to 3.52 Å away), and lies 1.1 Å off the site.", "The defect's own relaxation in DD-RSH-CAM gained 0.32 eV at +3, 1.35 eV at +2, 0.81 eV at +1, 0.11 eV at 0, 0.03 eV at −1, 0.07 eV at −2 and 0.89 eV at −3.", "At a charge of 0 the defect can capture an electron from the conduction-band bottom, which frees 5.75 eV. The atoms then move, by 2.7 amu^½ Å in mass-weighted distance, and give 1.88 eV to phonons, so the emission peaks at 3.87 eV. Of that relaxation, 0.51 eV is the correction for the cell's size, mostly for the ions' polarisation beyond it. The motion and its forces are only those within the cell. By the forces that set off that motion, the phonons' mean energy is 71 meV, and so the Huang–Rhys factor is 26. That makes the band 0.86 eV wide at half its height in the cold, and 0.92 eV at 300 K. The two states' parabolas cross 2.0 eV up, which is the classical barrier to capture without light. Any error in DD-RSH-CAM's gap passes into these energies. Stiff modes rule the phonons' mean energy, so the Huang–Rhys factor is a lower bound. This isn't the light of a transition within Ni's own d or f shells, which wasn't calculated. This hybrid's light, as it's calculated here, wasn't checked against measurement.", "Where Ni has a partly filled d or f shell, its levels are less sure, since its starting structures and spins come from semilocal functionals, and a hybrid too can misplace such a shell. The search stops at a charge of +3, though the defect may have more electrons to lose. So a level may be missing where the Fermi level is low.", "In the study in r²SCAN, the last hole at a charge of +2 is bound hardly more deeply, if at all, than one that traps itself in the perfect crystal, which gains 0.97 eV with its self-interaction avoided. So it may belong or pass to the host, and that charge may not be stable. In the study in r²SCAN, the last electron at a charge of −3 is bound hardly more deeply, if at all, than one that traps itself in the perfect crystal, which gains perhaps 0.66 eV with its self-interaction avoided. So it may belong or pass to the host, and that charge may not be stable. In our tests on oxides of Zn, Cd or main-group metals, DD-RSH-CAM's gap was usually wider than the measured one, in nine of them by 0.7 eV on average. So this gap may be too wide, and levels may lie nearer one edge or both than is given.", "The search can miss holes that are trapped on separate anions, and the hybrid was given a further start for them only where its notes say so, on one choice of atoms. So a state with several holes may lie lower than any here, by some tenths of an eV or more, which would move or add levels on the valence band's side.", "At a charge of +2, some of the holes are in a bond between the host's own O atoms. In DD-RSH-CAM the lowest such bond that we found in the perfect crystal, calculated likewise, has its own level (+2/0) 2.20 eV above the valence-band top. To move two of the defect's holes into one far away would cost 0.88 eV at +2."]}, "run_times": ["HSE06 single point, with a search for lower states, in our DFT code, 2 runs (66 atoms): 251 to 793 s each on 8 vCPUs (AMD EPYC).", "HSE06 relaxation, with a search for lower states, in our DFT code, 15 runs (66 atoms): 174 to 6,442 s each on 8 vCPUs (AMD EPYC, Intel Xeon).", "HSE06 band edges of the host in our DFT code (6 atoms): 12 s on 16 vCPUs (AMD EPYC).", "HSE06 relaxation of the host's own cell in our DFT code (6 atoms): 43 s on 8 vCPUs (AMD EPYC).", "HSE06 band edges of the host in our DFT code (6 atoms): 22 s on 8 vCPUs (AMD EPYC).", "DD-RSH-CAM single point, with a search for lower states, in our DFT code, 2 runs (66 atoms): 415 to 3,784 s each on 8 vCPUs (AMD EPYC, Intel Xeon).", "DD-RSH-CAM relaxation, with a search for lower states, in our DFT code, 15 runs (66 atoms): 368 to 22,399 s each on 8 vCPUs (AMD EPYC, Intel Xeon).", "DD-RSH-CAM band edges of the host in our DFT code (6 atoms): 27 s on 16 vCPUs (AMD EPYC).", "DD-RSH-CAM relaxation of the host's own cell in our DFT code (6 atoms): 59 s on 8 vCPUs (AMD EPYC).", "DD-RSH-CAM band edges of the host in our DFT code (6 atoms): 104 s on 8 vCPUs (Intel Xeon).", "HSE06 single point of a reference in our DFT code, 2 runs (1 to 2 atoms): 32 to 104 s each on 8 vCPUs (AMD EPYC).", "r²SCAN single point, with a search for lower states, in our DFT code, 7 runs (66 atoms): 31 to 94 s each on 8 vCPUs (AMD EPYC, Intel Xeon).", "r²SCAN single point of a reference in our DFT code, 2 runs (1 to 2 atoms): 7 to 10 s each on 8 vCPUs (AMD EPYC, Intel Xeon).", "G₀W₀ of the host in our DFT code (6 atoms): 42 s on 16 vCPUs (AMD EPYC).", "G₀W₀ of a doped supercell in our DFT code (66 atoms): 229 s on 16 vCPUs (Intel Xeon)."]}